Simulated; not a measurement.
{"material": "MoNi₃ on O-terminated diamond(111)", "family": "contacts to diamond", "design": {"semiconductor": "diamond", "face": "(111)", "contact": "MoNi3", "termination": "O"}, "name": "MoNi₃ on O-terminated diamond(111)", "semiconductor": "diamond", "semiconductor_face": "(111)", "contact": "MoNi3", "contact_structure": "relaxed from COD 1522820", "contact_space_group": "Pmmn", "spin": "none, so any magnetic order is left out", "terminating_element": "O", "segregated_element": null, "method": "Periodic cells of alternating semiconductor and contact, each with two interfaces and its own orientation of the contact, which takes the strain. The learned potential PET-MAD chose each cell's endings and arrangement. Our DFT code then relaxed all but the semiconductor's middle in r²SCAN (PAW, 480 eV). A barrier joins r²SCAN's Fermi level to the bulk's HSE06 band edges through the electrostatic potential in that middle, with spin–orbit coupling in the valence edge. It and the interface energy are means of the cell's two interfaces. The interface energy is against the bulk semiconductor and the strained contact, whose strain energy is the learned potential's, at the chemical potentials given, which are in the middle of any range that is left free, and against the pure element for any added atoms. That with no reservoir has each cell at the potentials that favour it least, of those that the two crystals allow. A relaxation has settled once its forces are under 0.12 eV/Å and the next step promises under 0.03 eV, or once they are under 0.35 eV/Å and two steps have gained under 0.03 eV.", "check_against_measurements": {"summary": "This method failed its comparison with measurements on such contacts. Against published hole barriers of 38 contacts on bare or terminated diamond, it was 0.62 eV off (root mean square), and 0.31 eV too high on average. The difference between two contacts or terminations was 0.66 eV off, which ties with the 0.67 eV of predicting none. Compounds and interface energies are unchecked. That comparison came before terminated faces were made to keep their order, and a rerun of most of those cases was no better. The calculated gap is 5.30 eV, against a measured 5.47 (as quoted by Baumann and Nemanich, Journal of Applied Physics 83, 2072, 1998). So these values are this method's, and aren't known to be a real contact's.", "properties": {}}, "notes": ["the interface energy includes the added atoms' binding, against their own gas or crystal, so it can be negative", "every interface is clean and at 0 K; the search lets the outer 3 to 4 Å of each crystal mix, which for a reactive metal can take up most or all of the contact, as that may be only 11 Å thick", "the search is short and can miss the lowest arrangement, and the barriers have no image lowering or band bending", "the k-mesh is shifted to leave out the zone's centre, so states at a band's very edge aren't sampled; a negative barrier means that the Fermi level lies in the band, and its size is rough", "VASP supplied the band edges' small steps from the k-mesh to the true extrema, and the spin–orbit shift", "each face has one terminating atom for each of its outer atoms, and the search favoured arrangements that keep that layer on it under the contact"], "electron_barrier_eV": 3.52, "hole_barrier_eV": 1.77, "hse06_band_gap_eV": 5.3, "interface_energy_J_per_m2": -2.37, "interface_energy_with_no_reservoir_J_per_m2": -2.33, "values_are": "means over the cells", "cells_without_a_result": 0, "barrier_standard_error_eV": 0.37, "barrier_standard_error_is": "from the 0.52 eV by which such a contact's cells usually scatter", "chemical_potentials_against_the_elements_eV": {"C": 0.0, "Mo": -0.11, "Ni": -0.04}, "cells": [{"contact_face": "(100)", "contact_strains_percent": [1.2, -1.4], "area_angstrom2": 22.0, "formula": "C88Mo8Ni22O8", "electron_barrier_eV": 3.5, "hole_barrier_eV": 1.8, "interface_energy_J_per_m2": -2.24, "k_mesh": [6, 6, 1], "largest_force_eV_per_angstrom": 0.228, "relaxation_settled": true, "thickest_mixed_layer_angstrom": 0.0, "contact_atoms": 30, "contact_atoms_over_3.6_angstrom_from_the_semiconductors": 24, "structure_from_the_learned_potential": {"lattice_angstrom": [[0.0, 4.361, 0.0], [-5.035, 0.0, 0.0], [1.264, -1.976, 41.013]], "species": ["Ni", "Mo", "Ni", "Ni", "Mo", "Ni", "Ni", "O", "O", "O", "O", "C", "C", "C", "C", "C", "C", "C", "C", "C", "C", "C", "C", "C", "C", "C", "C", "C", "C", "C", "C", "C", "C", "C", "C", "C", "C", "C", "C", "C", "C", "C", "C", "C", "C", "C", "C", "C", "C", "C", "C", "C", "C", "C", "C", "C", "C", "C", "C", "C", "C", "C", "C", "C", "C", "C", "C", "C", "C", "C", "C", "C", "C", "C", "C", "C", "C", "C", "C", "C", "C", "C", "C", "C", "C", "C", "C", "C", "C", "C", "C", "C", "C", "C", "C", "C", "C", "C", "C", "O", "O", "O", "O", "Ni", "Ni", "Mo", "Ni", "Ni", "Ni", "Mo", "Ni", "Ni", "Ni", "Mo", "Ni", "Ni", "Ni", "Mo", "Ni", "Ni", "Ni", "Mo", "Ni", "Ni", "Ni", "Mo"], "cartesian_positions_angstrom": [[-3.767, 2.118, -15.277], [-2.531, 4.318, -15.256], [-1.265, 2.131, -15.252], [-5.014, 4.245, -15.252], [-4.999, 1.387, -13.261], [-1.258, 3.612, -13.238], [-2.584, 1.413, -13.174], [-2.553, 4.324, -11.936], [-3.807, 2.225, -11.928], [-1.246, 2.158, -11.91], [-4.996, 4.344, -11.909], [-2.507, 4.366, -10.552], [-3.777, 2.178, -10.523], [0.007, 4.369, -10.509], [-1.252, 2.178, -10.504], [-2.515, 2.908, -10.021], [-3.765, 0.729, -10.008], [0.006, 2.911, -10.006], [-1.255, 0.728, -10.002], [-2.512, 2.907, -8.472], [-3.767, 0.727, -8.465], [-1.253, 0.727, -8.462], [0.006, 2.908, -8.465], [-2.511, 1.454, -7.951], [-1.254, 3.635, -7.954], [-3.769, 3.634, -7.954], [0.008, 1.454, -7.947], [-1.252, 3.634, -6.415], [-2.512, 1.452, -6.413], [0.007, 1.455, -6.409], [-3.771, 3.633, -6.415], [0.007, 4.362, -5.901], [-2.511, 4.358, -5.9], [-1.253, 2.18, -5.901], [-3.768, 2.18, -5.901], [-2.515, 4.361, -4.363], [-5.032, -0.001, -4.364], [-1.256, 2.182, -4.363], [-3.774, 2.182, -4.363], [-3.773, 0.728, -3.85], [0.004, 2.908, -3.85], [-1.255, 0.726, -3.852], [-2.514, 2.908, -3.849], [-3.777, 0.727, -2.313], [0.0, 2.907, -2.313], [-1.259, 0.727, -2.313], [-2.518, 2.907, -2.313], [-2.518, 1.454, -1.799], [-3.777, 3.634, -1.799], [0.0, 1.454, -1.799], [-1.259, 3.634, -1.799], [-2.518, 1.454, -0.257], [-3.777, 3.634, -0.257], [0.0, 1.454, -0.257], [-1.259, 3.634, -0.257], [-1.259, 2.18, 0.257], [-2.518, 4.361, 0.257], [-3.777, 2.18, 0.257], [0.0, 4.361, 0.257], [-1.259, 2.18, 1.799], [-2.518, 4.361, 1.799], [-3.777, 2.18, 1.799], [0.0, 4.361, 1.799], [0.0, 2.907, 2.313], [-1.259, 0.727, 2.313], [-2.518, 2.907, 2.313], [-3.777, 0.727, 2.313], [-0.0, 2.904, 3.852], [-1.259, 0.722, 3.848], [-2.52, 2.906, 3.852], [-3.776, 0.723, 3.849], [-2.516, 1.451, 4.364], [0.0, 1.448, 4.365], [-1.259, 3.632, 4.368], [-3.778, 3.632, 4.368], [-2.519, 1.447, 5.902], [-5.037, 1.448, 5.9], [-3.776, 3.63, 5.905], [-1.258, 3.629, 5.905], [-3.779, 2.174, 6.415], [-5.033, -0.001, 6.42], [-1.258, 2.173, 6.417], [-2.518, -0.006, 6.423], [-1.26, 2.177, 7.955], [-2.517, -0.003, 7.959], [-5.035, -0.006, 7.959], [-3.778, 2.177, 7.956], [-5.037, 2.901, 8.472], [-1.26, 0.723, 8.468], [-2.52, 2.905, 8.471], [-3.773, 0.724, 8.477], [-5.035, 2.906, 10.009], [-1.256, 0.723, 10.008], [-2.523, 2.9, 10.017], [-3.777, 0.72, 10.028], [-5.037, 1.458, 10.512], [-1.258, 3.627, 10.518], [-2.511, 1.448, 10.533], [-3.782, 3.624, 10.559], [-0.003, 1.481, 11.92], [-1.294, 3.655, 11.919], [-2.481, 1.403, 11.939], [-3.736, 3.666, 11.943], [-3.707, 2.226, 13.181], [-0.008, 0.022, 13.24], [-1.292, 2.245, 13.269], [-5.024, 1.501, 15.258], [-1.274, 3.745, 15.263], [-2.523, 1.512, 15.284], [-3.757, 3.676, 15.267], [-2.51, 0.138, 17.37], [-3.78, 2.303, 17.362], [-5.018, 0.134, 17.361], [-1.252, 2.332, 17.362], [-5.034, 1.517, 19.461], [-2.512, 1.52, 19.459], [-1.254, 3.725, 19.462], [-3.771, 3.68, 19.468], [-2.516, 0.136, 21.562], [-3.773, 2.291, 21.561], [-5.03, 0.139, 21.56], [-1.257, 2.336, 21.556], [-5.046, 1.522, 23.659], [-2.519, 1.518, 23.652], [-1.246, 3.713, 23.66], [-3.777, 3.684, 23.663]]}, "structure_relaxed_in_r2scan": {"lattice_angstrom": [[0.0, 4.361, 0.0], [-5.035, 0.0, 0.0], [1.303, -2.023, 41.08]], "species": ["Ni", "Mo", "Ni", "Ni", "Mo", "Ni", "Ni", "O", "O", "O", "O", "C", "C", "C", "C", "C", "C", "C", "C", "C", "C", "C", "C", "C", "C", "C", "C", "C", "C", "C", "C", "C", "C", "C", "C", "C", "C", "C", "C", "C", "C", "C", "C", "C", "C", "C", "C", "C", "C", "C", "C", "C", "C", "C", "C", "C", "C", "C", "C", "C", "C", "C", "C", "C", "C", "C", "C", "C", "C", "C", "C", "C", "C", "C", "C", "C", "C", "C", "C", "C", "C", "C", "C", "C", "C", "C", "C", "C", "C", "C", "C", "C", "C", "C", "C", "C", "C", "C", "C", "O", "O", "O", "O", "Ni", "Ni", "Mo", "Ni", "Ni", "Ni", "Mo", "Ni", "Ni", "Ni", "Mo", "Ni", "Ni", "Ni", "Mo", "Ni", "Ni", "Ni", "Mo", "Ni", "Ni", "Ni", "Mo"], "cartesian_positions_angstrom": [[-3.798, 2.16, -15.303], [-2.561, 4.341, -15.275], [-1.276, 2.158, -15.304], [-5.016, 4.305, -15.316], [-4.999, 1.416, -13.264], [-1.209, 3.637, -13.328], [-2.569, 1.407, -13.186], [-2.561, 4.306, -11.945], [-3.806, 2.23, -11.941], [-1.255, 2.153, -11.924], [-5.002, 4.346, -11.927], [-2.514, 4.366, -10.575], [-3.782, 2.182, -10.548], [0.002, 4.366, -10.536], [-1.259, 2.171, -10.524], [-2.519, 2.91, -10.033], [-3.774, 0.73, -10.026], [-0.001, 2.908, -10.022], [-1.258, 0.725, -10.013], [-2.521, 2.908, -8.484], [-3.776, 0.73, -8.485], [-1.262, 0.725, -8.473], [-0.002, 2.907, -8.48], [-2.521, 1.455, -7.962], [-1.261, 3.632, -7.965], [-3.779, 3.638, -7.969], [-0.0, 1.453, -7.964], [-1.262, 3.634, -6.423], [-2.52, 1.457, -6.42], [-0.002, 1.451, -6.423], [-3.776, 3.637, -6.426], [-0.002, 4.358, -5.909], [-2.519, 4.363, -5.907], [-1.259, 2.181, -5.91], [-3.781, 2.184, -5.912], [-2.515, 4.36, -4.365], [-5.032, -0.005, -4.367], [-1.258, 2.179, -4.369], [-3.774, 2.178, -4.371], [-3.775, 0.726, -3.854], [0.003, 2.902, -3.854], [-1.254, 0.726, -3.854], [-2.517, 2.905, -3.854], [-3.777, 0.727, -2.313], [0.0, 2.907, -2.313], [-1.259, 0.727, -2.313], [-2.518, 2.907, -2.313], [-2.518, 1.454, -1.799], [-3.777, 3.634, -1.799], [0.0, 1.454, -1.799], [-1.259, 3.634, -1.799], [-2.518, 1.454, -0.257], [-3.777, 3.634, -0.257], [0.0, 1.454, -0.257], [-1.259, 3.634, -0.257], [-1.259, 2.18, 0.257], [-2.518, 4.361, 0.257], [-3.777, 2.18, 0.257], [0.0, 4.361, 0.257], [-1.259, 2.18, 1.799], [-2.518, 4.361, 1.799], [-3.777, 2.18, 1.799], [0.0, 4.361, 1.799], [0.0, 2.907, 2.313], [-1.259, 0.727, 2.313], [-2.518, 2.907, 2.313], [-3.777, 0.727, 2.313], [-0.001, 2.906, 3.854], [-1.26, 0.729, 3.854], [-2.517, 2.905, 3.855], [-3.775, 0.725, 3.854], [-2.519, 1.452, 4.372], [0.002, 1.452, 4.367], [-1.259, 3.636, 4.367], [-3.776, 3.632, 4.368], [-2.516, 1.455, 5.913], [-5.04, 1.451, 5.909], [-3.776, 3.631, 5.91], [-1.259, 3.636, 5.91], [-3.78, 2.176, 6.423], [-5.034, -0.002, 6.425], [-1.259, 2.184, 6.426], [-2.519, 0.001, 6.424], [-1.261, 2.184, 7.966], [-2.518, -0.004, 7.967], [-5.037, 0.0, 7.966], [-3.774, 2.178, 7.964], [-5.032, 2.908, 8.475], [-1.26, 0.728, 8.477], [-2.521, 2.905, 8.487], [-3.776, 0.724, 8.482], [-5.034, 2.91, 10.014], [-1.259, 0.725, 10.02], [-2.522, 2.905, 10.027], [-3.778, 0.73, 10.03], [-5.039, 1.463, 10.52], [-1.262, 3.628, 10.531], [-2.512, 1.453, 10.543], [-3.78, 3.635, 10.572], [-0.004, 1.483, 11.92], [-1.292, 3.65, 11.921], [-2.488, 1.407, 11.935], [-3.731, 3.692, 11.941], [-3.725, 2.229, 13.182], [-0.048, -0.001, 13.323], [-1.295, 2.22, 13.259], [-5.019, 1.48, 15.299], [-1.279, 3.694, 15.31], [-2.497, 1.479, 15.299], [-3.734, 3.658, 15.269], [-2.505, 0.104, 17.4], [-3.766, 2.266, 17.378], [-5.002, 0.093, 17.381], [-1.242, 2.298, 17.397], [-5.024, 1.51, 19.487], [-2.489, 1.515, 19.486], [-1.238, 3.722, 19.486], [-3.759, 3.668, 19.49], [-2.505, 0.103, 21.588], [-3.756, 2.257, 21.588], [-5.006, 0.109, 21.587], [-1.236, 2.312, 21.584], [-5.027, 1.524, 23.693], [-2.488, 1.513, 23.674], [-1.228, 3.713, 23.696], [-3.751, 3.681, 23.677]]}}, {"contact_face": "(001)", "contact_strains_percent": [3.9, 1.2], "area_angstrom2": 22.0, "formula": "C88Mo8Ni20O8", "electron_barrier_eV": 3.55, "hole_barrier_eV": 1.75, "interface_energy_J_per_m2": -2.49, "k_mesh": [6, 6, 1], "largest_force_eV_per_angstrom": 0.329, "relaxation_settled": true, "thickest_mixed_layer_angstrom": 0.0, "contact_atoms": 28, "contact_atoms_over_3.6_angstrom_from_the_semiconductors": 24, "structure_from_the_learned_potential": {"lattice_angstrom": [[0.0, 4.361, 0.0], [-5.035, 0.0, 0.0], [-1.238, 2.067, 40.762]], "species": ["Ni", "Ni", "Ni", "Ni", "Mo", "Mo", "O", "O", "O", "O", "C", "C", "C", "C", "C", "C", "C", "C", "C", "C", "C", "C", "C", "C", "C", "C", "C", "C", "C", "C", "C", "C", "C", "C", "C", "C", "C", "C", "C", "C", "C", "C", "C", "C", "C", "C", "C", "C", "C", "C", "C", "C", "C", "C", "C", "C", "C", "C", "C", "C", "C", "C", "C", "C", "C", "C", "C", "C", "C", "C", "C", "C", "C", "C", "C", "C", "C", "C", "C", "C", "C", "C", "C", "C", "C", "C", "C", "C", "C", "C", "C", "C", "C", "C", "C", "C", "C", "C", "O", "O", "O", "O", "Ni", "Mo", "Mo", "Ni", "Ni", "Ni", "Ni", "Ni", "Ni", "Mo", "Mo", "Ni", "Ni", "Ni", "Ni", "Ni", "Ni", "Mo", "Mo", "Ni", "Ni", "Ni"], "cartesian_positions_angstrom": [[-3.782, 2.213, -15.464], [-1.28, 2.24, -15.465], [-2.548, 4.201, -14.839], [-0.034, 0.266, -14.77], [-0.002, 2.87, -13.284], [-2.517, 1.487, -13.264], [-5.036, 4.34, -11.946], [-2.518, 0.015, -11.94], [-3.775, 2.185, -11.907], [-1.263, 2.191, -11.904], [-5.037, 4.344, -10.56], [-2.517, 0.021, -10.552], [-3.777, 2.179, -10.506], [-1.259, 2.179, -10.502], [-1.255, 0.72, -10.012], [-2.52, 2.92, -10.013], [-3.782, 0.72, -10.021], [-5.034, 2.909, -10.001], [-3.775, 0.724, -8.48], [-1.256, 0.725, -8.468], [-2.513, 2.912, -8.47], [0.004, 2.906, -8.463], [-3.772, 3.635, -7.957], [-2.518, 1.454, -7.962], [-1.255, 3.632, -7.955], [-5.031, 1.452, -7.955], [-3.776, 3.635, -6.416], [-2.519, 1.457, -6.424], [-1.261, 3.635, -6.416], [-5.034, 1.45, -6.417], [-5.036, 4.358, -5.903], [-1.258, 2.178, -5.904], [-2.518, 0.005, -5.905], [-3.777, 2.181, -5.902], [-0.0, -0.002, -4.365], [-1.259, 2.182, -4.365], [-2.516, 0.002, -4.368], [-3.772, 2.178, -4.363], [-3.777, 0.723, -3.85], [0.003, 2.905, -3.853], [-1.258, 0.726, -3.85], [-2.516, 2.913, -3.852], [-3.777, 0.727, -2.313], [0.0, 2.907, -2.313], [-1.259, 0.727, -2.313], [-2.518, 2.907, -2.313], [-2.518, 1.454, -1.799], [-3.777, 3.634, -1.799], [0.0, 1.454, -1.799], [-1.259, 3.634, -1.799], [-2.518, 1.454, -0.257], [-3.777, 3.634, -0.257], [0.0, 1.454, -0.257], [-1.259, 3.634, -0.257], [-1.259, 2.18, 0.257], [-2.518, 4.361, 0.257], [-3.777, 2.18, 0.257], [0.0, 4.361, 0.257], [-1.259, 2.18, 1.799], [-2.518, 4.361, 1.799], [-3.777, 2.18, 1.799], [0.0, 4.361, 1.799], [0.0, 2.907, 2.313], [-1.259, 0.727, 2.313], [-2.518, 2.907, 2.313], [-3.777, 0.727, 2.313], [0.004, 2.91, 3.853], [-1.255, 0.724, 3.853], [-2.514, 2.91, 3.849], [-3.773, 0.73, 3.85], [-1.256, 3.632, 4.368], [-2.514, 1.456, 4.36], [-3.771, 3.636, 4.366], [-5.033, 1.455, 4.36], [-1.254, 3.633, 5.906], [-2.515, 1.459, 5.9], [-3.775, 3.634, 5.905], [-5.032, 1.453, 5.899], [-2.512, 0.004, 6.412], [-3.776, 2.181, 6.418], [-1.253, 2.177, 6.423], [0.002, 4.362, 6.42], [-2.514, 4.365, 7.95], [-3.773, 2.183, 7.958], [-1.26, 2.177, 7.965], [-0.003, 4.358, 7.958], [-3.777, 0.726, 8.456], [-2.512, 2.915, 8.463], [-1.258, 0.72, 8.476], [-0.004, 2.907, 8.468], [-3.776, 0.724, 9.985], [-2.51, 2.912, 10.006], [-0.008, 2.914, 10.014], [-1.259, 0.722, 10.028], [-2.522, 1.459, 10.5], [0.006, 1.456, 10.5], [-3.773, 3.63, 10.498], [-1.262, 3.637, 10.602], [-3.78, 3.661, 11.884], [-2.567, 1.396, 11.896], [-4.994, 1.396, 11.896], [-1.266, 3.677, 12.016], [-1.261, 2.033, 13.064], [-3.779, 2.288, 13.16], [-1.262, 4.226, 14.298], [-3.778, 4.271, 14.597], [-0.025, 2.039, 15.226], [-2.496, 2.039, 15.225], [-2.48, 4.229, 16.592], [-5.08, 4.228, 16.59], [-1.262, 2.051, 17.401], [-3.779, 2.045, 17.401], [-1.262, 4.23, 18.767], [-3.78, 4.23, 18.771], [-2.514, 2.05, 19.572], [-0.01, 2.05, 19.572], [-2.531, 4.23, 20.958], [-5.028, 4.228, 20.958], [-1.263, 2.039, 21.732], [-3.781, 2.053, 21.757], [-1.259, 4.208, 23.123], [-3.777, 4.235, 23.155], [-2.518, 2.049, 23.878], [-0.012, 2.042, 23.878]]}, "structure_relaxed_in_r2scan": {"lattice_angstrom": [[0.0, 4.361, 0.0], [-5.035, 0.0, 0.0], [-1.24, 1.997, 40.751]], "species": ["Ni", "Ni", "Ni", "Ni", "Mo", "Mo", "O", "O", "O", "O", "C", "C", "C", "C", "C", "C", "C", "C", "C", "C", "C", "C", "C", "C", "C", "C", "C", "C", "C", "C", "C", "C", "C", "C", "C", "C", "C", "C", "C", "C", "C", "C", "C", "C", "C", "C", "C", "C", "C", "C", "C", "C", "C", "C", "C", "C", "C", "C", "C", "C", "C", "C", "C", "C", "C", "C", "C", "C", "C", "C", "C", "C", "C", "C", "C", "C", "C", "C", "C", "C", "C", "C", "C", "C", "C", "C", "C", "C", "C", "C", "C", "C", "C", "C", "C", "C", "C", "C", "O", "O", "O", "O", "Ni", "Mo", "Mo", "Ni", "Ni", "Ni", "Ni", "Ni", "Ni", "Mo", "Mo", "Ni", "Ni", "Ni", "Ni", "Ni", "Ni", "Mo", "Mo", "Ni", "Ni", "Ni"], "cartesian_positions_angstrom": [[-3.789, 2.252, -15.476], [-1.279, 2.272, -15.476], [-2.548, 4.238, -14.856], [-0.033, 0.312, -14.748], [-0.004, 2.869, -13.286], [-2.52, 1.508, -13.258], [-5.035, 4.349, -11.955], [-2.524, 0.003, -11.957], [-3.785, 2.18, -11.908], [-1.254, 2.184, -11.906], [-5.036, 4.344, -10.574], [-2.518, 0.018, -10.572], [-3.78, 2.176, -10.514], [-1.257, 2.176, -10.512], [-1.257, 0.721, -10.028], [-2.519, 2.915, -10.026], [-3.78, 0.72, -10.033], [-5.035, 2.906, -10.011], [-3.78, 0.716, -8.488], [-1.257, 0.723, -8.482], [-2.515, 2.912, -8.481], [-0.001, 2.906, -8.471], [-3.775, 3.629, -7.961], [-2.523, 1.45, -7.976], [-1.258, 3.634, -7.962], [-5.034, 1.45, -7.965], [-3.778, 3.63, -6.418], [-2.517, 1.444, -6.432], [-1.256, 3.633, -6.421], [-5.035, 1.454, -6.427], [-5.034, 4.365, -5.91], [-1.261, 2.175, -5.911], [-2.518, -0.006, -5.909], [-3.772, 2.173, -5.91], [0.0, 0.0, -4.37], [-1.257, 2.178, -4.368], [-2.521, -0.002, -4.37], [-3.778, 2.18, -4.368], [-3.777, 0.727, -3.854], [-0.0, 2.907, -3.853], [-1.261, 0.723, -3.855], [-2.517, 2.905, -3.856], [-3.777, 0.727, -2.313], [0.0, 2.907, -2.313], [-1.259, 0.727, -2.313], [-2.518, 2.907, -2.313], [-2.518, 1.454, -1.799], [-3.777, 3.634, -1.799], [0.0, 1.454, -1.799], [-1.259, 3.634, -1.799], [-2.518, 1.454, -0.257], [-3.777, 3.634, -0.257], [0.0, 1.454, -0.257], [-1.259, 3.634, -0.257], [-1.259, 2.18, 0.257], [-2.518, 4.361, 0.257], [-3.777, 2.18, 0.257], [0.0, 4.361, 0.257], [-1.259, 2.18, 1.799], [-2.518, 4.361, 1.799], [-3.777, 2.18, 1.799], [0.0, 4.361, 1.799], [0.0, 2.907, 2.313], [-1.259, 0.727, 2.313], [-2.518, 2.907, 2.313], [-3.777, 0.727, 2.313], [0.003, 2.908, 3.854], [-1.255, 0.725, 3.855], [-2.513, 2.914, 3.853], [-3.773, 0.727, 3.853], [-1.254, 3.633, 4.371], [-2.515, 1.459, 4.365], [-3.774, 3.635, 4.371], [-5.031, 1.454, 4.369], [-1.254, 3.633, 5.911], [-2.513, 1.455, 5.906], [-3.772, 3.635, 5.912], [-5.032, 1.455, 5.909], [-2.511, 0.002, 6.422], [-3.772, 2.182, 6.422], [-1.255, 2.178, 6.43], [0.004, 4.362, 6.424], [-2.515, 4.354, 7.962], [-3.779, 2.183, 7.965], [-1.254, 2.178, 7.973], [-0.0, 4.368, 7.965], [-3.771, 0.728, 8.478], [-2.511, 2.903, 8.478], [-1.263, 0.721, 8.489], [-0.003, 2.917, 8.48], [-3.778, 0.723, 10.012], [-2.513, 2.914, 10.019], [-0.006, 2.91, 10.024], [-1.258, 0.726, 10.042], [-2.524, 1.461, 10.522], [0.005, 1.458, 10.527], [-3.777, 3.625, 10.528], [-1.261, 3.638, 10.605], [-3.781, 3.639, 11.9], [-2.558, 1.402, 11.912], [-5.002, 1.4, 11.915], [-1.26, 3.684, 11.995], [-1.262, 2.11, 13.068], [-3.78, 2.271, 13.196], [-1.262, 4.237, 14.336], [-3.78, 4.322, 14.6], [-0.026, 2.046, 15.261], [-2.498, 2.046, 15.261], [-2.502, 4.216, 16.632], [-5.058, 4.216, 16.631], [-1.262, 2.043, 17.411], [-3.78, 2.035, 17.427], [-1.262, 4.222, 18.784], [-3.78, 4.218, 18.808], [-2.504, 2.038, 19.569], [-0.021, 2.038, 19.569], [-2.538, 4.222, 20.971], [-5.021, 4.221, 20.971], [-1.262, 2.042, 21.719], [-3.78, 2.044, 21.756], [-1.261, 4.222, 23.108], [-3.778, 4.228, 23.164], [-2.504, 2.042, 23.859], [-0.024, 2.036, 23.859]]}}], "notes_on_the_results": {"notes": ["the search could add or remove atoms at the chemical potentials given, as if from a reservoir, and the interface energy includes what that gained; had the two crystals been their only source, with pure elements left over, the same cells would give −2.33 J/m², or less if those elements reacted in turn"]}, "run_times": ["structure search with the learned potential PET-MAD, 2 runs (124 to 126 atoms): 673 to 754 s each on 16 vCPUs (Intel Xeon).", "r²SCAN relaxation in our DFT code, 2 runs (124 to 126 atoms): 421 to 626 s each on 16 vCPUs (Intel Xeon).", "r²SCAN single point in our DFT code, 2 runs (124 to 126 atoms): 931 to 1,041 s each on 16 vCPUs (Intel Xeon)."]}